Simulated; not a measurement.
{"formula": "CaNiZn", "space_group": "Imma", "property": "orbital make-up of the electronic states", "method": {"name": "r²SCAN, with Löwdin's projections of the states", "program": "our DFT code", "known_error": "In our tests on 61 crystals, our DFT code and VASP agreed within 0.05 eV on a centre and 1 point on a share nine times in ten, but another choice of orbitals often changes a share by 10 to 60% of itself, and typically moves a centre by 0.1 eV, or by 0.3 for an early metal's d and 0.7 for a metal's p."}, "notes": ["Our DFT code projects the states on free atoms' orbitals, made orthogonal by Löwdin's method, and our own script averages over energy, so counts and shares are approximate.", "A shell's centre is the mean energy of the middle 80% of its filled states, over all its element's atoms, and its marks are the means around their 10% and 90% points. Its count includes its share of the bonds, so a formally empty shell has one too.", "In our tests against measurement (in arXiv:1505.05245 and arXiv:2007.11150), r²SCAN put the d states of Zn and Cd 1.6 to 3.2 eV too high.", "Energies are from the Fermi level, and states are counted down to −12 eV, or −17 for Zn 3d. A shell may have gaps between its marks, so its centre is a mean and needn't be a level. Weight in a distant band can pull a mark far out, and the centre too.", "Densities of states are of both spins, and are converged to about 5%, except beside narrow peaks and in dips. Those at the Fermi level are averaged over about 0.1 eV, so beside a steep edge they take in its tail.", "The rest of the states lies in shells that aren't named, such as most elements' outer s, or in no orbital, as between the atoms. Most metals' empty p shells aren't projected on, so their neighbours' counts and shares take in part of that weight.", "The empty d shell of Ca is projected on for the shares, and not for the counts.", "The d shell of Ca is wide enough to take in part of the neighbours' states, so its weight at the Fermi level can be too high."], "caution": "The crystal's structure or ground state is in some doubt; see the notes after the results.", "structure": {"cell": {"a": 5.324, "b": 5.367, "c": 7.186}, "sites": [["Ca", "4e", 0, 0.25, 0.6336], ["Ni", "4a", 0, 0, 0], ["Zn", "4c", 0.25, 0.25, 0.25]], "relaxed_in": "r²SCAN", "starting_structure": "a calculated one from the Alexandria database"}, "values": {"filled_shells": {"Ni 3d": {"electrons_per_atom": 9.1, "centre_eV": -1.6, "lower_mark_eV": -2.4, "upper_mark_eV": -0.8}, "Zn 3d": {"electrons_per_atom": 10.0, "centre_eV": -7.37, "lower_mark_eV": -7.7, "upper_mark_eV": -7.1}}, "states_at_the_fermi_level_per_eV_per_atom": 0.59, "mean_states_per_eV_per_atom_in_ranges_from_the_fermi_level": {"−1.5 to 0 eV": 1.09, "−0.3 to 0 eV": 0.55, "0 to 0.3 eV": 0.62, "0 to 1.5 eV": 0.53}, "shares_at_the_fermi_level_percent": {"Ni 3d": 31, "Ca 3d": 30, "Zn 3d": 1, "the rest": 39}, "states_at_the_fermi_level_per_eV_per_atom_of_its_element": {"Ca 3d": 0.53, "Ni 3d": 0.54, "Zn 3d": 0.016}}, "ground_state": {"method": "r²SCAN", "program": "our DFT code", "energy_above_hull_meV_per_atom": 49, "magnetic_order": "none"}, "notes_on_the_results": {"notes": ["Within 1.5 eV of the Fermi level the density of states, per eV and atom and averaged over about 0.1 eV, is highest (3.67) at the lower end of that range. Within 1.5 eV of the Fermi level it is lowest (0.39) at the upper end of that range.", "The remaining notes are on the crystal's structure and ground state.", "Another structure of this formula, one built by analogy with a form of CaPdZn, in space group Pnma, lies 13 meV per atom below the crystal."]}, "run_times": {"this_property": ["Our DFT code, r²SCAN single point with density of states, 2 runs (6 atoms, 9×9×9 k-mesh, 17×17×17 k-mesh for the density of states): 17 to 24 s each on 16 vCPUs (Intel Xeon).", "Of these, the runs added for the analysis of the shells (methods run: r²SCAN) used 4.5 vCPU-minutes.", "Of these, the runs added for the analysis of the Fermi level (methods run: r²SCAN) used 6.4 vCPU-minutes.", "A calculation may also rest on runs that weren't added for it."]}}